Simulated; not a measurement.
{"material": "amorphous SiO₂/largely crystalline HfO₂ with an oxide layer of Sc, at 10.9×10¹⁴ cations/cm²", "family": "thinner and thicker dipole layers between amorphous silica and largely crystalline hafnia", "design": {"dopant": "Sc", "codopant": null, "share": 50, "cations": 12}, "added_cations_1e14_per_cm2": {"Sc": 10.88}, "method": "Learned potentials made this structure. NEP89 quenched the two films, and PET-MAD relaxed them, and then, with every mass set to 25 u, melted the middle of the stack at 5000 K, held it at 3200 K for 4.5 ps, cooled it to 1400 K in 9 ps and then to 100 K, and relaxed it. r²SCAN at 500 eV (PAW, Γ point, dipole correction) then relaxed it for up to 12 steps, towards 0.12 eV/Å. Atoms tagged 0 stayed where the potentials put them, and those tagged 2 moved as one body. The undoped stacks' and crystalline oxides' values were calculated beforehand in the DFT code, with the same PAW files. A threshold shift is the vacuum step of a blank, which is the same stack with a layer of HfO₂, less this stack's. The blank's layer has as many cations as this one. What HSE06 adds to the blank is taken from a blank with eight. No cell was tested for whether bonds still join the silica to the hafnia.", "check_against_measurements": "At this dose the method failed its check. With La, Al and Y, mean shifts from the blank were 0.37 V off, where predicting no shift gives 0.29, though the three came out in the measured order. From the stack with no layer, which wasn't the check's zero, they were 0.20 V off. The measured values were interpolated or scaled from other doses, and the other elements and quantities are unchecked at this one. Measured with Sc alone, in other stacks: −0.05 V for a whole film of its oxide, with fixed charge taken out (Adachi et al., ECS Transactions 11(4), 157, 2007).", "limits": "There is no silicon channel, gate metal or fixed charge, and the layer was put at the interface by hand. The potentials have no explicit long-range electrostatics. PET-MAD's energies favour large dipoles more than r²SCAN's do, so it probably exaggerates differences between layers. The slab's free faces can set its gap. The melt's height is fixed by an assumed volume for each oxide, which the added thickness mostly repeats.", "note": "This is one small glass. Its step scatters from glass to glass by 0.6 to 1.2 V, depending on the layer, so only the mean of many is a prediction. A state's shares are as the DFT code divides it among the atoms, and another division would give other shares.", "zero_of_the_shifts": "The blank only adds HfO₂ to HfO₂, which should shift nothing, yet its vacuum step lies 0.41 ± 0.05 V from that of the stack with no layer, for an unknown cause. So the zero of these shifts is unsure by about that much, and those from the blank were mostly more negative than the measured ones. This layer's mean shift is negative from the blank and positive from the stack with no layer, so the calculation doesn't show which way it moves a threshold.", "threshold_shift_of_all_cells_V": {"mean": -0.152, "standard_error": 0.078, "cells": 127, "mean_from_the_stack_with_no_layer": 0.263}, "r2SCAN": {"vacuum_step_hafnia_less_silica_eV": -1.948, "slab_gap_eV": 4.141, "highest_filled_state_shares": {"Si": 0.03, "O": 0.94, "Hf": 0.01, "Sc": 0.02}, "lowest_empty_state_shares": {"Si": 0.0, "O": 0.39, "Hf": 0.58, "Sc": 0.03}, "threshold_shift_V": 0.29, "largest_force_left_eV_per_angstrom": 0.091, "dopants": {"Sc": {"effective_coordination_number": 4.71, "oxygen_bond_angstrom": 2.054, "share_of_its_oxygens_on_Si": 0.47, "share_of_its_oxygens_on_Hf": 0.58}}, "Si_O_Si_bridges": 36, "oxygens_on_one_Si": 24, "O_O_bonds": 0}, "structure_from_the_learned_potentials": {"cell_angstrom": [10.5, 10.5, 30.0], "elements": "Si O Si Si Si O O O O Si O O Si O O O O O Si O O Si O O Si Si O Si O Si O O O O Si O O Si O Si O O O Si Si O Si Si Si O Si O O O Si O O O O O O O O Si O O O O O Si O O Hf O Hf O O O O O O Hf O O O Hf Hf O Hf O O Hf Hf Hf O O Hf O Hf O O Hf Hf Hf O Hf O O O Hf O O Hf Hf Hf O O O O O O Hf O O Hf O O O O O O O O O O Hf O O Hf Hf O O O O O Sc O Sc O O Sc Sc Sc O Sc Sc O O O O O O Sc O Sc Sc O O O O Sc O O Sc", "tags": "000010011100010000011100110110011101101110000110110000111001101111001000221212122212212122222111211121122122221122122121122111222221111112111111111111111111111111111111111111", "positions_angstrom": [[8.664, 9.329, 6.391], [10.185, 8.838, 6.33], [7.684, 6.596, 6.244], [7.259, 2.282, 8.67], [9.027, 8.354, 11.23], [2.057, 10.131, 6.312], [5.978, 1.662, 7.876], [3.811, 6.109, 12.354], [5.38, 7.899, 11.914], [1.864, 1.768, 9.14], [9.453, 3.037, 5.397], [3.985, 9.291, 7.787], [4.941, 5.082, 6.417], [0.609, 0.732, 9.176], [10.035, 4.465, 7.646], [1.264, 8.725, 8.376], [8.048, 9.364, 7.911], [1.68, 3.224, 8.443], [7.469, 8.053, 8.711], [8.374, 1.746, 13.328], [3.724, 7.302, 9.852], [4.793, 2.794, 11.784], [6.226, 5.941, 5.901], [8.746, 0.332, 5.781], [5.541, 4.525, 9.374], [4.613, 6.707, 11.082], [8.416, 2.32, 7.555], [1.949, 2.21, 12.097], [4.736, 3.36, 10.223], [5.539, 1.998, 6.33], [4.389, 0.881, 6.06], [9.687, 6.939, 11.619], [9.988, 9.183, 10.26], [1.929, 3.377, 14.841], [3.386, 0.126, 7.101], [2.481, 1.735, 10.644], [0.374, 5.003, 10.074], [2.026, 5.938, 6.265], [9.732, 2.526, 15.482], [8.715, 1.348, 14.862], [6.944, 3.872, 8.947], [6.88, 1.986, 5.408], [7.811, 8.13, 5.643], [4.512, 8.522, 9.088], [0.859, 4.606, 8.56], [7.357, 1.055, 15.702], [10.146, 6.503, 17.307], [1.22, 8.806, 6.754], [10.274, 5.41, 11.573], [5.727, 5.704, 10.479], [9.922, 4.499, 6.017], [8.8, 5.603, 5.622], [1.813, 5.718, 7.866], [5.887, 7.891, 8.57], [3.086, 9.336, 15.501], [0.918, 5.321, 12.685], [8.924, 4.47, 11.926], [4.932, 5.23, 8.021], [3.539, 5.602, 5.799], [1.998, 9.537, 10.787], [2.139, 0.988, 13.144], [0.9, 5.006, 5.501], [4.812, 9.646, 10.286], [0.882, 9.654, 9.652], [7.714, 8.059, 10.283], [8.342, 9.302, 12.314], [4.967, 3.49, 6.106], [1.839, 7.519, 6.012], [7.831, 4.699, 15.253], [8.409, 1.913, 5.984], [7.998, 6.759, 7.859], [3.024, 1.074, 8.345], [6.238, 5.279, 23.077], [7.349, 3.529, 22.786], [4.628, 0.184, 20.411], [10.071, 0.027, 22.589], [4.914, 1.177, 11.982], [7.68, 1.78, 24.6], [5.387, 7.796, 15.81], [4.871, 1.777, 24.552], [10.07, 3.522, 22.585], [3.573, 0.026, 24.176], [6.054, 3.497, 18.959], [2.101, 0.026, 22.784], [7.351, 0.031, 22.787], [4.078, 6.544, 16.936], [0.986, 1.776, 23.066], [7.339, 8.765, 17.011], [0.988, 8.776, 23.068], [2.429, 8.777, 24.598], [2.428, 1.779, 24.592], [8.825, 3.526, 24.174], [0.988, 5.275, 23.067], [4.821, 3.525, 20.529], [0.784, 1.621, 20.76], [4.281, 10.329, 16.013], [6.238, 8.781, 23.075], [8.574, 6.052, 17.552], [7.074, 9.046, 19.003], [6.103, 5.232, 20.903], [4.822, 0.029, 22.593], [9.975, 7.115, 20.564], [9.948, 3.558, 20.317], [8.825, 0.029, 24.175], [7.682, 5.278, 24.603], [4.828, 7.376, 13.856], [10.123, 1.777, 24.545], [4.872, 5.278, 24.551], [2.1, 7.026, 22.785], [6.235, 1.78, 23.076], [0.398, 10.41, 18.641], [8.813, 5.344, 20.291], [3.574, 7.026, 24.177], [3.571, 3.526, 24.176], [9.826, 10.476, 20.383], [10.068, 7.025, 22.585], [4.872, 8.776, 24.548], [1.042, 3.66, 18.966], [2.428, 5.276, 24.597], [3.38, 8.93, 13.906], [3.558, 2.112, 19.96], [8.828, 7.027, 24.176], [7.682, 8.783, 24.602], [2.992, 10.195, 19.516], [1.909, 1.285, 19.039], [1.699, 1.789, 17.062], [4.82, 7.027, 22.592], [10.123, 5.275, 24.542], [4.82, 3.527, 22.593], [2.1, 3.528, 22.78], [10.124, 8.772, 24.544], [3.018, 4.888, 17.594], [3.561, 6.99, 18.947], [5.682, 8.911, 20.812], [6.477, 7.101, 19.215], [2.155, 5.487, 19.369], [0.604, 8.768, 20.977], [7.35, 7.03, 22.792], [6.176, 9.903, 15.733], [7.165, 5.207, 19.016], [8.638, 8.573, 20.278], [5.989, 1.777, 20.972], [5.849, 0.186, 18.819], [3.541, 5.076, 20.662], [7.775, 1.69, 10.093], [1.169, 1.467, 14.966], [0.782, 5.36, 20.959], [2.577, 4.897, 13.587], [8.381, 0.13, 18.92], [6.64, 6.474, 13.922], [7.118, 6.61, 15.998], [4.893, 6.932, 20.482], [7.334, 4.73, 13.328], [2.854, 8.074, 16.475], [3.408, 10.191, 11.885], [0.057, 9.694, 16.724], [0.416, 2.592, 11.96], [6.064, 9.435, 13.837], [3.23, 3.269, 12.398], [5.904, 3.588, 12.635], [3.708, 5.949, 14.951], [8.804, 1.903, 20.652], [6.438, 9.706, 11.876], [10.148, 7.822, 16.436], [1.686, 3.738, 16.765], [8.99, 3.979, 16.586], [1.678, 10.116, 15.615], [8.6, 3.439, 18.532], [5.937, 5.63, 17.217], [9.804, 0.155, 15.114], [8.964, 2.398, 11.598], [0.447, 6.726, 18.728], [0.197, 5.145, 16.591], [7.324, 1.817, 19.285]]}, "structure_after_r2SCAN": {"cell_angstrom": [10.5, 10.5, 30.0], "elements": "Si O Si Si Si O O O O Si O O Si O O O O O Si O O Si O O Si Si O Si O Si O O O O Si O O Si O Si O O O Si Si O Si Si Si O Si O O O Si O O O O O O O O Si O O O O O Si O O Hf O Hf O O O O O O Hf O O O Hf Hf O Hf O O Hf Hf Hf O O Hf O Hf O O Hf Hf Hf O Hf O O O Hf O O Hf Hf Hf O O O O O O Hf O O Hf O O O O O O O O O O Hf O O Hf Hf O O O O O Sc O Sc O O Sc Sc Sc O Sc Sc O O O O O O Sc O Sc Sc O O O O Sc O O Sc", "tags": "000010011100010000011100110110011101101110000110110000111001101111001000221212122212212122222111211121122122221122122121122111222221111112111111111111111111111111111111111111", "positions_angstrom": [[8.664, 9.329, 6.391], [10.185, 8.838, 6.33], [7.684, 6.596, 6.244], [7.259, 2.282, 8.67], [8.999, 8.402, 11.22], [2.057, 10.131, 6.312], [5.978, 1.662, 7.876], [3.761, 6.126, 12.259], [5.356, 7.907, 11.818], [1.845, 1.76, 9.113], [9.453, 3.037, 5.397], [3.985, 9.291, 7.787], [4.941, 5.082, 6.417], [0.587, 0.731, 9.136], [10.035, 4.465, 7.646], [1.264, 8.725, 8.376], [8.048, 9.364, 7.911], [1.68, 3.224, 8.443], [7.469, 8.053, 8.711], [8.231, 1.854, 13.218], [3.706, 7.292, 9.791], [4.743, 2.827, 11.716], [6.226, 5.941, 5.901], [8.746, 0.332, 5.781], [5.546, 4.525, 9.356], [4.598, 6.705, 11.012], [8.416, 2.32, 7.555], [1.921, 2.236, 12.069], [4.687, 3.374, 10.15], [5.539, 1.998, 6.33], [4.389, 0.881, 6.06], [9.625, 6.968, 11.589], [9.956, 9.193, 10.22], [1.83, 3.399, 14.65], [3.386, 0.126, 7.101], [2.428, 1.727, 10.623], [0.366, 5.008, 10.06], [2.026, 5.938, 6.265], [9.63, 2.558, 15.36], [8.579, 1.419, 14.731], [6.958, 3.868, 8.967], [6.88, 1.986, 5.408], [7.811, 8.13, 5.643], [4.512, 8.522, 9.088], [0.859, 4.606, 8.56], [7.231, 1.15, 15.593], [10.046, 6.568, 17.042], [1.22, 8.806, 6.754], [10.225, 5.449, 11.522], [5.739, 5.7, 10.466], [9.922, 4.499, 6.017], [8.8, 5.603, 5.622], [1.813, 5.718, 7.866], [5.887, 7.891, 8.57], [2.93, 9.374, 15.328], [0.848, 5.376, 12.645], [8.884, 4.492, 11.816], [4.932, 5.23, 8.021], [3.539, 5.602, 5.799], [1.964, 9.542, 10.772], [2.144, 1.011, 13.098], [0.9, 5.006, 5.501], [4.796, 9.672, 10.251], [0.858, 9.659, 9.634], [7.683, 8.096, 10.283], [8.312, 9.37, 12.281], [4.967, 3.49, 6.106], [1.839, 7.519, 6.012], [7.828, 4.826, 15.026], [8.409, 1.913, 5.984], [7.998, 6.759, 7.859], [3.024, 1.074, 8.345], [6.054, 5.357, 22.798], [7.166, 3.607, 22.508], [4.472, 0.259, 20.12], [9.888, 0.105, 22.31], [4.875, 1.223, 11.913], [7.497, 1.858, 24.322], [5.295, 7.893, 15.672], [4.688, 1.854, 24.274], [9.886, 3.6, 22.306], [3.39, 0.104, 23.897], [5.878, 3.567, 18.686], [1.918, 0.104, 22.505], [7.168, 0.109, 22.508], [4.009, 6.595, 16.756], [0.803, 1.854, 22.787], [7.281, 8.851, 16.785], [0.804, 8.854, 22.79], [2.246, 8.855, 24.319], [2.245, 1.857, 24.313], [8.642, 3.604, 23.895], [0.804, 5.353, 22.788], [4.642, 3.592, 20.248], [0.62, 1.69, 20.503], [4.113, 10.384, 15.824], [6.055, 8.858, 22.796], [8.488, 6.113, 17.354], [6.917, 9.113, 18.754], [5.934, 5.304, 20.624], [4.638, 0.107, 22.314], [9.81, 7.181, 20.286], [9.78, 3.635, 20.048], [8.642, 0.107, 23.897], [7.499, 5.355, 24.324], [4.735, 7.44, 13.724], [9.94, 1.855, 24.266], [4.689, 5.356, 24.272], [1.917, 7.104, 22.506], [6.052, 1.858, 22.797], [0.216, 10.481, 18.381], [8.647, 5.428, 20.045], [3.391, 7.103, 23.898], [3.388, 3.604, 23.897], [9.657, 10.547, 20.123], [9.885, 7.103, 22.306], [4.688, 8.854, 24.269], [0.874, 3.729, 18.705], [2.245, 5.354, 24.318], [3.264, 8.962, 13.742], [3.399, 2.163, 19.688], [8.644, 7.105, 23.898], [7.498, 8.861, 24.323], [2.828, 10.231, 19.271], [1.748, 1.316, 18.793], [1.621, 1.835, 16.838], [4.637, 7.105, 22.313], [9.94, 5.352, 24.263], [4.637, 3.605, 22.314], [1.917, 3.606, 22.501], [9.94, 8.85, 24.266], [2.948, 4.92, 17.415], [3.382, 7.07, 18.727], [5.534, 8.99, 20.55], [6.275, 7.176, 18.921], [1.998, 5.567, 19.115], [0.432, 8.842, 20.71], [7.166, 7.108, 22.513], [6.023, 10.0, 15.582], [6.997, 5.27, 18.754], [8.475, 8.626, 20.004], [5.825, 1.855, 20.694], [5.678, 0.241, 18.514], [3.366, 5.139, 20.415], [7.734, 1.644, 10.08], [1.04, 1.499, 14.809], [0.614, 5.44, 20.688], [2.528, 4.935, 13.478], [8.204, 0.207, 18.699], [6.555, 6.57, 13.786], [7.08, 6.737, 15.785], [4.723, 7.011, 20.222], [7.258, 4.838, 13.141], [2.741, 8.087, 16.271], [3.372, 10.228, 11.852], [-0.148, 9.702, 16.491], [0.376, 2.588, 11.987], [5.946, 9.528, 13.699], [3.187, 3.308, 12.311], [5.825, 3.657, 12.557], [3.651, 5.979, 14.823], [8.64, 1.985, 20.396], [6.412, 9.752, 11.756], [9.974, 7.838, 16.105], [1.613, 3.787, 16.559], [8.903, 4.063, 16.385], [1.502, 10.119, 15.436], [8.436, 3.519, 18.312], [5.882, 5.665, 16.948], [9.638, 0.198, 14.914], [8.941, 2.433, 11.523], [0.326, 6.846, 18.46], [0.128, 5.21, 16.365], [7.167, 1.898, 19.012]]}, "run_times": ["melt and quench of 2 cells with the learned potential PET-MAD, 64 runs (174 atoms): 2,165 to 7,647 s each on 4 vCPUs (AMD EPYC, Intel Xeon).", "r²SCAN relaxation, 128 runs (174 atoms): 92 to 1,336 s each on 16 vCPUs (AMD EPYC, Intel Xeon).", "HSE06 single point, 4 runs (174 atoms): 486 to 856 s each on 16 vCPUs (AMD EPYC, Intel Xeon)."]}